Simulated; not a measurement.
{"formula": "DyCoGe", "space_group": "Pnma", "property": "plasma frequency and Fermi velocity", "method": {"name": "r²SCAN", "program": "Our DFT code and BoltzTraP2 26.3.1", "known_error": "In our tests on 28 metals, its plasma frequencies missed the measured ones by 13% in the median and were mostly too high, most of all in the magnets Fe and FeSn, at 1.7 and 2.6 times the measured."}, "notes": ["BoltzTraP2 interpolated the bands from 2717 irreducible k-points. The sums over the Fermi surface are at 300 K, without spin–orbit coupling. The plasma frequency is Drude's, unscreened. All electrons are taken to have one mean free path λ, which isn't calculated. Correlations that make electrons heavier are left out.", "These are the figures of the magnetic order that is given, and can change much with that order.", "The remaining notes are on the crystal's structure and ground state.", "A real form can lie above another if it is made at high pressure or temperature. DFT can also misrank two forms, as r²SCAN puts rutile above anatase, and hcp Co above bcc.", "Dy is calculated as trivalent, with its 4f electrons held in the core, so their moment and levels are left out. Its PAW file is pslibrary's, regenerated with an added f projector that was set by agreement with VASP.", "r²SCAN puts the magnetic metals Cr, Fe and Co too low in energy beside many of their compounds, so one that has been made can seem unstable, most of all where that element is among its competing phases.", "A non-collinear magnetic order, of which none was calculated, may be lower.", "r²SCAN can give a metal moments that are too large, or that the real one lacks, and can choose the wrong order."], "caution": "The crystal's structure or ground state is in some doubt; see the notes after the results.", "structure": {"cell": {"a": 6.965, "b": 4.243, "c": 7.167}, "sites": [["Dy", "4c", 0.0151, 0.25, 0.2013], ["Co", "4c", 0.3458, 0.25, 0.9374], ["Ge", "4c", 0.204, 0.25, 0.6014]], "relaxed_in": "r²SCAN", "starting_structure": "a calculated one from the Materials Project"}, "values": {"plasma_frequency_eV": 1.63, "rms_fermi_velocity_1e5_m_per_s": 2.04, "resistivity_times_mean_free_path_1e-16_ohm_m2": 41.8, "lowest_plasma_frequency_eV": 1.36, "highest_plasma_frequency_eV": 1.96, "resistivity_times_mean_free_path_along_best_axis_1e-16_ohm_m2": 33.9, "resistivity_times_mean_free_path_along_worst_axis_1e-16_ohm_m2": 51.4}, "ground_state": {"method": "r²SCAN", "program": "our DFT code", "energy_above_hull_meV_per_atom": 17, "magnetic_order_without_4f_moments": "antiferromagnetic"}, "notes_on_the_results": {"notes": ["The plasma frequency is 1.96 eV along c, 1.52 along a and 1.36 along b, with a root mean square of 1.63. On their own k-mesh, these sums have 0.43 states per eV and atom at the Fermi level.", "The resistivity times λ is 33.9 × 10⁻¹⁶ Ω m² along c, 43.8 along a and 51.4 along b, with a harmonic mean of 41.8.", "The remaining notes are on the crystal's structure and ground state.", "The crystal lies 17 meV per atom above another structure of this formula, one built by analogy with a form of CeCoGe, in space group P4/nmm.", "In its magnetic order, a distortion strains the crystal by up to 0.4% and shifts atoms by up to 0.02 Å, which is averaged out in the structure that is given."]}, "run_times": {"this_property": ["Our DFT code, r²SCAN single point with band energies, 19 runs (24 atoms, 200 k-points, spin-polarised): from 78 s (bands at 63 k-points) to 2.8 min (bands at 340 k-points) on 16 vCPUs (AMD EPYC), summing to 44 min.", "BoltzTraP2, band interpolation and Boltzmann transport, 5 runs (24 atoms, 20 bands): from 3 s (63 irreducible k-points) to 42 s (2,717 irreducible k-points) on 4 vCPUs (Intel Xeon), summing to 62 s.", "Together these used 12 vCPU-hours."]}}